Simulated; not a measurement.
{"formula": "BaZnMnSe3", "space_group": "Cmcm", "property": "orbital make-up of the electronic states", "method": {"name": "r²SCAN+rVV10, with Löwdin's projections of the states", "program": "our DFT code", "known_error": "In our tests on 61 crystals, our DFT code and VASP agreed within 0.05 eV on a centre and 1 point on a share nine times in ten, but another choice of orbitals often changes a share by 10 to 60% of itself, and typically moves a centre by 0.1 eV, or by 0.3 for an early metal's d and 0.7 for a metal's p."}, "notes": ["Our DFT code projects the states on free atoms' orbitals, made orthogonal by Löwdin's method, and our own script averages over energy, so counts and shares are approximate.", "A shell's centre is the mean energy of the middle 80% of its filled states, over all its element's atoms, and its marks are the means around their 10% and 90% points. Its count includes its share of the bonds, so a formally empty shell has one too.", "In our tests against measurement (in arXiv:1505.05245 and arXiv:2007.11150), r²SCAN put the d states of Zn and Cd 1.6 to 3.2 eV too high.", "Energies are from the valence-band top, and states are counted down to −12 eV, or −17 for Ba 5p, Zn 3d and Se 4p. A shell may have gaps between its marks, so its centre is a mean and needn't be a level. Weight in a distant band can pull a mark far out, and the centre too.", "The shares of the highest filled and the lowest empty state are means over any states that are degenerate with them. Those within 0.3 eV can differ, since a flatter band nearby can outweigh that state.", "The rest of the states lies in shells that aren't named, such as most elements' outer s, or in no orbital, as between the atoms. Most metals' empty p shells aren't projected on, so their neighbours' counts and shares take in part of that weight.", "The empty d shell of Ba is projected on for the shares, and not for the counts.", "The d shell of Ba is wide enough to take in part of the neighbours' states, so its weight in the filled states can be too high.", "These states are calculated without spin–orbit coupling, which would split Ba 5p and Se 4p.", "The remaining notes are on the crystal's structure and ground state.", "Without a U, the gap in r²SCAN+rVV10 of a compound with moments on an open d shell can be several times too narrow.", "r²SCAN+rVV10 can choose the wrong magnetic order, or give one to a crystal that really has none."], "values": {"filled_shells": {"Ba 5p": {"electrons_per_atom": 6.0, "centre_eV": -13.07, "lower_mark_eV": -13.8, "upper_mark_eV": -12.2}, "Zn 3d": {"electrons_per_atom": 10.0, "centre_eV": -7.06, "lower_mark_eV": -7.2, "upper_mark_eV": -6.8}, "Mn 3d": {"electrons_per_atom": 5.3, "centre_eV": -2.9, "lower_mark_eV": -3.9, "upper_mark_eV": -1.1}, "Se 4p": {"electrons_per_atom": 5.2, "centre_eV": -2.52, "lower_mark_eV": -4.9, "upper_mark_eV": -0.8}}, "shares_within_0.3_eV_of_the_valence_band_top_percent": {"Se 4p": 70, "Mn 3d": 22, "Ba 5d": 5, "the rest": 3}, "shares_within_0.3_eV_of_the_conduction_band_bottom_percent": {"Ba 5d": 41, "Mn 3d": 36, "Se 4p": 5, "the rest": 18}, "shares_of_the_highest_filled_state_percent": {"Se 4p": 74, "Mn 3d": 21, "Ba 5d": 3, "the rest": 2}, "shares_of_the_lowest_empty_state_percent": {"Ba 5d": 46, "Mn 3d": 27, "Se 4p": 5, "the rest": 21}}, "structure": {"cell": {"a": 4.112, "b": 13.949, "c": 10.289}, "sites": [["Ba", "4c", 0, 0.2488, 0.25], ["Zn", "4c", 0, 0.5322, 0.25], ["Mn", "4a", 0, 0, 0], ["Se", "4c", 0, 0.9322, 0.25], ["Se", "8f", 0, 0.371, 0.5547]], "relaxed_in": "r²SCAN+rVV10", "starting_structure": "a calculated one from the Open Quantum Materials Database"}, "ground_state": {"method": "r²SCAN+rVV10", "program": "our DFT code", "energy_above_hull_meV_per_atom": 48, "magnetic_order": "antiferromagnetic"}, "notes_on_the_results": {"notes": ["The highest energy at which Ba 5p holds most of the states is −12.62 eV, and the next band begins 0.05 eV above that."]}, "run_times": {"this_property": ["Our DFT code, r²SCAN+rVV10 single point with density of states, 2 runs (24 atoms, 54 k-points, 336-point k-mesh for the density of states, spin-polarised): 2.2 min each on 16 vCPUs (AMD EPYC).", "Of these, the runs added for the analysis of the shells (methods run: r²SCAN+rVV10) used 35 vCPU-minutes.", "Of these, the runs added for the analysis of the band edges (methods run: r²SCAN+rVV10) used 35 vCPU-minutes.", "A calculation may also rest on runs that weren't added for it."]}}